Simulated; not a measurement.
{"formula": "CaGeS2", "space_group": "Pmc2_1", "property": "Raman spectrum", "method": {"name": "harmonic modes at Γ, from force constants, Born charges and Raman tensors by perturbation theory in r²SCAN, with Placzek's formula for a powder's areas at 532 nm and 300 K, off resonance", "program": "The DFT code, with our own scripts for the modes, their symmetries and their areas", "known_error": "In our tests on 40 insulators, half of 110 measured Raman lines were met within 1.4%, and nine in ten within 7%; the line of largest area was the one that is measured strongest in 8 of 10 crystals (whose spectra we took from memory), and no efficiency was set against a measured one."}, "notes": ["Strongest means of largest area. Widths aren't calculated, and a narrow line may stand taller.", "Only a few kinds of bond are examined in naming a mode's motion, so it may also stretch others.", "Polar modes are given at their transverse frequencies, with only the Raman area that is scattered within about 15 cm⁻¹ of those. Their longitudinal and oblique waves scatter at other frequencies, and are left out of the lines, the total and the shares.", "Stability away from Γ wasn't calculated."], "caution": "Some of these results are doubtful; see the notes after them.", "structure": {"cell": {"a": 3.929, "b": 3.971, "c": 10.846}, "sites": [["Ca", "2a", 0, 0.1901, 0], ["Ge", "2b", 0.5, 0.3786, 0.2346], ["S", "2a", 0, 0.2402, 0.7252], ["S", "2b", 0.5, 0.3097, 0.4454]], "relaxed_in": "r²SCAN", "starting_structure": "a calculated one from the Open Quantum Materials Database"}, "values": {"lines_allowed_by_symmetry": 21, "strongest_line_cm-1": 143, "strongest_line_percent_of_area": 61, "strongest_line_efficiency_1e-9_per_cm_per_sr": 63000, "total_efficiency_1e-9_per_cm_per_sr": 100000, "lines": [{"frequency_cm-1": 42, "symmetry": "A1", "area_percent_of_strongest": null, "kinetic_energy_and_motion": "Ge 40%, S 37%, Ca 23%"}, {"frequency_cm-1": 65, "symmetry": "A2", "area_percent_of_strongest": "<1", "kinetic_energy_and_motion": "Ge 49%, S 36%"}, {"frequency_cm-1": 94, "symmetry": "A2", "area_percent_of_strongest": 32, "kinetic_energy_and_motion": "Ca 45%, Ge 37%, S 18%"}, {"frequency_cm-1": 95, "symmetry": "A1", "area_percent_of_strongest": "<1", "kinetic_energy_and_motion": "Ca 42%, Ge 30%, S 28%"}, {"frequency_cm-1": 106, "symmetry": "B2", "area_percent_of_strongest": "<1", "kinetic_energy_and_motion": "Ca 41%, S 31%, Ge 28%"}, {"frequency_cm-1": 109, "symmetry": "B1", "area_percent_of_strongest": "<1", "kinetic_energy_and_motion": "Ge 42%, Ca 39%, S 19%"}, {"frequency_cm-1": 123, "symmetry": "B2", "area_percent_of_strongest": "<1", "kinetic_energy_and_motion": "Ge 70%, S 29%"}, {"frequency_cm-1": 142, "symmetry": "B1", "area_percent_of_strongest": "<1", "kinetic_energy_and_motion": "S 79%, Ge 16%; stretches Ge–S"}, {"frequency_cm-1": 143, "symmetry": "A2", "area_percent_of_strongest": 100, "kinetic_energy_and_motion": "S 81%; stretches Ge–S"}, {"frequency_cm-1": 145, "symmetry": "A1", "area_percent_of_strongest": "<1", "kinetic_energy_and_motion": "Ca 73%"}, {"frequency_cm-1": 179, "symmetry": "B2", "area_percent_of_strongest": "<1", "kinetic_energy_and_motion": "Ca 83%, S 16%"}, {"frequency_cm-1": 196, "symmetry": "A1", "area_percent_of_strongest": 8, "kinetic_energy_and_motion": "S 77%, Ge 17%"}, {"frequency_cm-1": 214, "symmetry": "B2", "area_percent_of_strongest": "<1", "kinetic_energy_and_motion": "S 67%, Ge 18%"}, {"frequency_cm-1": 236, "symmetry": "A1", "area_percent_of_strongest": 8, "kinetic_energy_and_motion": "S 65%, Ge 25%; stretches Ge–S"}, {"frequency_cm-1": 241, "symmetry": "B2", "area_percent_of_strongest": "<1", "kinetic_energy_and_motion": "S 61%, Ca 30%"}, {"frequency_cm-1": 244, "symmetry": "A2", "area_percent_of_strongest": "<1", "kinetic_energy_and_motion": "S 65%, Ca 34%"}, {"frequency_cm-1": 245, "symmetry": "B1", "area_percent_of_strongest": "<1", "kinetic_energy_and_motion": "S 66%, Ca 34%"}, {"frequency_cm-1": 247, "symmetry": "B2", "area_percent_of_strongest": "<1", "kinetic_energy_and_motion": "S 85%"}, {"frequency_cm-1": 251, "symmetry": "A1", "area_percent_of_strongest": 7, "kinetic_energy_and_motion": "S 72%, Ca 21%"}, {"frequency_cm-1": 332, "symmetry": "A1", "area_percent_of_strongest": 2, "kinetic_energy_and_motion": "S 72%, Ge 27%; stretches Ge–S"}, {"frequency_cm-1": 369, "symmetry": "B2", "area_percent_of_strongest": "<1", "kinetic_energy_and_motion": "S 74%, Ge 23%; stretches Ge–S"}], "optical_modes_by_where_symmetry_allows_them": {"Raman": "4A2", "Raman and infrared": "7A1 + 3B1 + 7B2"}, "mean_electronic_permittivity": 9.62}, "ground_state": {"method": "r²SCAN", "program": "dft", "energy_above_hull_meV_per_atom": 87, "magnetic_order": "none"}, "notes_on_the_results": {"notes": ["Its lines under 50 cm⁻¹ aren't counted among the strongest, in the shares or in the efficiencies. They lie close to the laser's own line, and their areas go nearly as the inverse square of an unsure frequency. As calculated, and in percent of the strongest line above 50 cm⁻¹, the area is 4 at 42 cm⁻¹.", "In the vibration at 143 cm⁻¹, with the largest move of an atom taken as 0.1 Å, the first-order changes of length include −0.10 to +0.10 Å for Ge–S (2.30 to 2.48 Å long, and changing most at 2.48).", "For the three strongest lines above 50 cm⁻¹, the sites with at least 15% of the kinetic energy are: S1 (78%) in the A2 line at 143 cm⁻¹; Ca (45%), Ge (37%) and S2 (18%) in the A2 line at 94 cm⁻¹; S1 (66%) and Ge (17%) in the A1 line at 196 cm⁻¹. An element's sites are numbered in the structure's order.", "With a least direct gap of only 0.84 eV in r²SCAN, the Raman strengths are rough, and in our test a gap of 1.2 eV gave ZnO the wrong strongest line. They grow fast as a gap narrows, so any error in the gap shows in them, and a laser of 2.33 eV that is near the real gap, or above it, gives other strengths, by resonance.", "The remaining notes are on the crystal's structure and ground state.", "At its size, the gap in r²SCAN is typically 20 to 40% too narrow, by our tests, and can be under half the real one."]}, "run_times": {"this_property": ["r²SCAN DFPT Γ-point phonons, permittivity and Born charges with their ground state (8 atoms, 128 k-points, 1,000-point k-mesh for the density and further k-points of its own for the field's response): 48 s on 16 vCPUs (AMD EPYC).", "r²SCAN DFPT Raman tensors and χ⁽²⁾ with their ground state (8 atoms, 108 k-points, 1,440-point k-mesh for the density and further k-points of its own for the field's response): 14 min on 16 vCPUs (Intel Xeon).", "Together these used 4.0 vCPU-hours."]}}